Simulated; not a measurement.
{"formula": "Ca2LaYTe4", "space_group": "P2/m", "property": "plasma frequency and Fermi velocity", "method": {"name": "r²SCAN+rVV10", "program": "The DFT code and BoltzTraP2 26.3.1", "known_error": "In our tests on 28 metals, its plasma frequencies missed the measured ones by 13% in the median and were mostly too high, most of all in the magnets Fe and FeSn, at 1.7 and 2.6 times the measured."}, "notes": ["BoltzTraP2 interpolated the bands from 4666 irreducible k-points. The sums over the Fermi surface are at 300 K, without spin–orbit coupling. The plasma frequency is Drude's, unscreened. All electrons are taken to have one mean free path λ, which isn't calculated. Correlations that make electrons heavier are left out."], "structure": {"cell": {"a": 7.691, "b": 4.427, "c": 7.808, "beta": 109.05}, "sites": [["Ca", "1a", 0, 0, 0], ["Ca", "1e", 0.5, 0.5, 0], ["La", "1f", 0, 0.5, 0.5], ["Y", "1g", 0.5, 0, 0.5], ["Te", "2m", 0.2606, 0, 0.7565], ["Te", "2n", 0.2579, 0.5, 0.2496]], "relaxed_in": "r²SCAN+rVV10", "starting_structure": "a calculated one from the Alexandria database"}, "values": {"plasma_frequency_eV": 3.66, "rms_fermi_velocity_1e5_m_per_s": 6.04, "resistivity_times_mean_free_path_1e-16_ohm_m2": 23.1, "lowest_plasma_frequency_eV": 3.06, "highest_plasma_frequency_eV": 3.98, "resistivity_times_mean_free_path_along_best_axis_1e-16_ohm_m2": 19.9, "resistivity_times_mean_free_path_along_worst_axis_1e-16_ohm_m2": 31.6}, "ground_state": {"method": "r²SCAN+rVV10", "program": "dft", "energy_above_hull_meV_per_atom": 43, "magnetic_order": "none"}, "notes_on_the_results": {"notes": ["The plasma frequency is 3.98 eV along a, 3.87 along b and 3.06 normal to the ab plane, with a root mean square of 3.66. On their own k-mesh, these sums have 0.44 states per eV and atom at the Fermi level.", "The resistivity times λ is 19.9 × 10⁻¹⁶ Ω m² along a, 20.9 along b and 31.6 normal to the ab plane, with a harmonic mean of 23.1."]}, "run_times": {"this_property": ["r²SCAN+rVV10 single point with band energies, 10 runs (8 atoms, 200 k-points): from 18 s (bands at 91 k-points) to 2.1 min (bands at 2,333 k-points) on 16 vCPUs, summing to 7.8 min.", "BoltzTraP2, band interpolation and Boltzmann transport, 4 runs (8 atoms, 4 bands): from 3 s (91 irreducible k-points) to 11 s (1,743 irreducible k-points) on 4 vCPUs (Intel Xeon), summing to 22 s.", "BoltzTraP2, band interpolation and Boltzmann transport (8 atoms, 4 bands, 4,666 irreducible k-points): 57 s on 32 vCPUs (Intel Xeon).", "Together these used 2.6 vCPU-hours."]}}